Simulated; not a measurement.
{"formula": "La2Ir4CuAs3", "space_group": "P-4m2", "property": "electric field gradients and quadrupole couplings", "method": {"name": "r²SCAN", "program": "dft", "known_error": "These runs use's own PAW data, which differ from the ground state's."}, "notes": ["The gradients are for atoms at rest. Vzz is the tensor's principal value of largest size. A coupling is the size of eQVzz/h, for the isotope's tabulated quadrupole moment Q (Stone, IAEA, INDC(NDS)-0833, 2021). A site's number counts its element's sites in the structure's order.", "Spin–orbit coupling is left out, which can move the gradients at and beside Ir. In our tests it moved some heavy elements' by next to nothing, and Bi's in Bi₂Se₃ by over half."], "caution": "Some of these results are doubtful; see the notes after them.", "values": {"sites": {"La": {"Vzz_1e21_V_per_m2": 1.84, "asymmetry": 0.62, "isotope": "139La", "quadrupole_coupling_size_MHz": 9.16, "highest_NQR_line_MHz": 1.88}, "Ir1": {"Vzz_1e21_V_per_m2": -12.3, "asymmetry": 0.0, "Vzz_axis": "along c", "isotope": "191Ir", "quadrupole_coupling_size_MHz": 243, "highest_NQR_line_MHz": 122}, "Ir2": {"Vzz_1e21_V_per_m2": -9.91, "asymmetry": 0.0, "Vzz_axis": "along c", "isotope": "191Ir", "quadrupole_coupling_size_MHz": 196, "highest_NQR_line_MHz": 97.8}, "Ir3": {"Vzz_1e21_V_per_m2": 21.8, "asymmetry": 0.68, "Vzz_axis": "at right angles to c", "isotope": "191Ir", "quadrupole_coupling_size_MHz": 430, "highest_NQR_line_MHz": 231}, "Cu": {"Vzz_1e21_V_per_m2": -0.54, "asymmetry": 0.0, "isotope": "63Cu", "quadrupole_coupling_size_MHz": 2.87, "highest_NQR_line_MHz": 1.44}, "As1": {"Vzz_1e21_V_per_m2": -0.05, "asymmetry": 0.0, "isotope": "75As", "quadrupole_coupling_size_MHz": 0.389, "highest_NQR_line_MHz": 0.195}, "As2": {"Vzz_1e21_V_per_m2": -4.37, "asymmetry": 0.3, "isotope": "75As", "quadrupole_coupling_size_MHz": 32.8, "highest_NQR_line_MHz": 16.7}}}, "structure": {"cell": {"a": 4.228, "c": 10.217}, "sites": [["La", "2g", 0, 0.5, 0.2592], ["Ir", "1a", 0, 0, 0], ["Ir", "1b", 0.5, 0.5, 0], ["Ir", "2g", 0, 0.5, 0.6277], ["Cu", "1c", 0.5, 0.5, 0.5], ["As", "1d", 0, 0, 0.5], ["As", "2g", 0, 0.5, 0.8628]], "relaxed_in": "r²SCAN", "starting_structure": "a calculated one from the Alexandria database"}, "ground_state": {"method": "r²SCAN", "program": "dft", "energy_above_hull_meV_per_atom": 18, "magnetic_order": "none"}, "notes_on_the_results": {"notes": ["By Löwdin's projections in the DFT code, Ir1's d orbitals hold 8.09 electrons, and dxy + dx²−y² − (dxz + dyz)/2 − dz² is −0.21, with z along the axis of Vzz; Ir2's d orbitals hold 8.08 electrons, and dxy + dx²−y² − (dxz + dyz)/2 − dz² is −0.14, with z along the axis of Vzz; Ir3's d orbitals hold 8.19 electrons, and dxy + dx²−y² − (dxz + dyz)/2 − dz² is −0.11, with z along the axis of Vzz. These counts move charge from anions to cations, so they compare only between sites with like neighbours, and to about 0.03 electron. A positive imbalance makes Vzz more positive, but uneven p orbitals, which aren't counted, often outweigh it.", "The gradient at Ir1, Ir2 and Ir3 is less sure than the known error says.", "At La, Cu, As1 and As2, a coarser mesh of k-points may change the gradient by up to a quarter, or by 0.04 × 10²¹ V/m² where it is small."]}, "run_times": {"this_property": ["r²SCAN single point with electric field gradients (10 atoms, 2,250 k-points): 3.2 min on 4 vCPUs (Intel Xeon).", "r²SCAN single point with electric field gradients on a coarser k-mesh as a check (10 atoms, 1,024 k-points): 3.3 min on 4 vCPUs (Intel Xeon).", "r²SCAN single point (10 atoms, 486 k-points): 51 s on 4 vCPUs (AMD EPYC).", "Together these used 29 vCPU-minutes."]}}